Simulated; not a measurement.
{"material": "amorphous Ge₂₉As₂₆Se₃₀Te₁₅", "family": "selector and phase-change alloys", "design": {"base": "Se", "second": "Te", "second_percent": 15, "third": "Ge", "third_percent": 29, "fourth": "As", "fourth_percent": 26}, "nominal_atomic_percent": {"As": 26.0, "Ge": 29.0, "Se": 30.0, "Te": 15.0}, "method": "One cell of this glass, which learned potentials quenched from the melt and DFT then relaxed. One cell's values scatter about the glass's. The melts were cooled under a load, which was chosen to bring six trial glasses near their measured densities. So fast a quench leaves more disorder than a real glass has, and the composition may really crystallise or unmix. VASP then calculated the cells in r²SCAN+rVV10 at one k-point, without spin. A cell counts as relaxed if no force is over 0.15 eV/Å. A learned potential proposes how the ions follow a strain or a field, and directions in which it slides are pinned. That can leave one cell's modulus a fifth too high. The moduli are Voigt's averages, an upper bound. Neighbours are counted within 0.4 Å of the sum of their covalent radii but not across four-membered rings, and their means are over the atoms. The mean bond length averages each kind of bond's median. The formation energy is from the elements' crystals and molecules, whose runs had their own cutoff and k-meshes, with no correction. The electrons' responses are plain r²SCAN's. The spectrum is of independent electrons on a finer mesh, with the empty bands raised by HSE06's shift. Tauc's line is fitted where α is 100,000 to 400,000 per cm. The index is at 1550 nm, from that spectrum alone. The index leaves out the defects' absorption, below the Tauc gap or under 0.25 eV in r²SCAN. A nearly gapless cell's index can be a fifth from the others'.", "check_against_measurements": {"summary": "Against measurements on chalcogenide films and glasses, this method's mean error, and its root-mean-square error in a change, were: density 3% low and 4% (32 cases, and 1 with no value); Young's modulus 14% low and 20% (32 cases); index 7% high and 11% (18 cases); dielectric constant κ 4% high and 24% (8 cases, and 2 with no value); Tauc gap 22% low and 29% (27 cases). Over amorphous materials of all sorts, they were 1% high and 2% for 50 bond lengths, and 1% high and 13% for 53 coordination numbers. Between like materials the Tauc gap did no better than predicting no change. There were too few cases to judge dielectric constant κ. No formation energy or thermal conductivity was compared.", "properties": {"density": {"bar": "met", "least_change_taken_as_resolved": "10%"}, "Young's modulus": {"bar": "missed, with an error in a change of 20%, against a bar of 13% and 44% for predicting no change", "least_change_taken_as_resolved": "22%"}, "refractive index": {"bar": "missed, with an error in a change of 11%, against a bar of 3.5% and 22% for predicting no change", "least_change_taken_as_resolved": "13%"}, "mean bond length": {"bar": "missed, with an error in a change of 2.7% among films, against a bar of 2% and 22% for predicting no change", "least_change_taken_as_resolved": "4%"}, "mean coordination number": {"bar": "missed, with an error in a change of 13% (15% among films), against a bar of 10% and 69% for predicting no change", "least_change_taken_as_resolved": "17%"}}, "failed": {"Tauc gap, between like materials": "an error in a change of 29%, against a bar of 9% and 24% for predicting no change"}}, "atoms_in_the_cell": {"As": 26, "Ge": 29, "Se": 30, "Te": 15}, "density_g_per_cm3": 4.747, "youngs_modulus_gpa": 19.588, "mean_coordination": 2.86, "mean_bond_length_angstrom": 2.493, "formation_energy_ev_per_atom": -0.038, "refractive_index": 3.422, "tauc_gap_ev": 0.917, "bulk_modulus_gpa": 16.529, "shear_modulus_gpa": 7.519, "hse06_gap_between_levels_at_gamma_ev": 0.359, "failures": ["It gave no response to a field. Its gap in r²SCAN is under 0.25 eV, which is too narrow for a finite field."], "structure_from_the_learned_potential": {"cubic_cell_side_angstrom": 14.2, "positions_angstrom": {"As": [[8.657, 4.849, 1.849], [13.356, 13.035, 1.736], [6.393, 4.384, 2.64], [3.161, 4.327, 9.704], [3.17, 4.899, 2.494], [10.315, 9.46, 10.99], [10.289, 14.088, 10.013], [2.317, 0.203, 3.838], [4.955, 5.422, 0.872], [3.075, 9.4, 0.184], [11.318, 10.806, 7.346], [9.338, 11.958, 8.167], [8.434, 10.847, 10.198], [11.165, 9.821, 0.408], [4.659, 2.399, 9.256], [6.336, 6.526, 3.84], [1.593, 6.77, 2.2], [4.841, 6.952, 11.376], [13.105, 8.868, 1.618], [3.953, 6.209, 4.446], [11.214, 11.3, 3.94], [8.021, 4.526, 10.025], [9.01, 1.677, 8.78], [7.527, 8.701, 9.396], [11.086, 12.001, 1.561], [5.41, 7.669, 1.81]], "Ge": [[13.902, 5.201, 2.292], [7.147, 1.026, 11.844], [8.401, 13.139, 1.764], [13.83, 8.544, 9.042], [3.638, 0.826, 10.937], [10.999, 6.313, 3.837], [13.513, 5.826, 11.113], [13.941, 5.038, 8.796], [0.513, 1.699, 11.077], [7.768, 7.615, 7.006], [4.646, 9.207, 12.473], [4.476, 5.37, 7.797], [11.348, 8.885, 8.818], [3.21, 12.359, 2.789], [5.892, 14.047, 1.742], [6.979, 0.797, 5.941], [10.344, 5.326, 9.095], [5.105, 13.176, 5.815], [5.066, 8.591, 9.555], [8.708, 2.604, 0.778], [12.48, 3.083, 14.187], [12.441, 2.701, 4.003], [12.822, 11.743, 9.02], [7.368, 8.233, 0.38], [0.304, 10.877, 1.464], [7.282, 6.748, 11.053], [7.813, 11.333, 6.391], [10.546, 0.656, 12.353], [11.841, 0.186, 6.378]], "Se": [[5.279, 11.836, 3.769], [11.183, 6.159, 11.208], [9.64, 1.033, 2.249], [1.377, 3.365, 8.41], [8.31, 9.339, 5.3], [6.743, 10.089, 13.239], [1.374, 10.902, 13.521], [0.394, 6.927, 7.486], [0.337, 7.975, 11.247], [12.911, 12.985, 4.158], [10.417, 7.173, 7.426], [9.463, 4.331, 4.01], [13.207, 5.114, 4.593], [1.732, 13.869, 10.197], [0.665, 10.625, 8.487], [8.364, 6.556, 13.177], [8.374, 13.131, 4.951], [12.539, 9.28, 3.895], [5.668, 11.391, 7.388], [9.978, 1.859, 6.584], [0.027, 4.493, 12.921], [7.159, 0.229, 8.425], [13.702, 1.701, 5.856], [5.846, 3.295, 11.101], [12.015, 3.907, 8.054], [9.811, 2.901, 12.833], [3.901, 4.237, 5.789], [1.844, 10.482, 3.226], [5.379, 13.552, 11.532], [3.988, 10.44, 10.531]], "Te": [[4.368, 7.944, 7.164], [12.709, 0.193, 9.031], [8.83, 13.079, 13.191], [0.26, 2.675, 1.951], [6.989, 4.499, 7.625], [6.258, 2.012, 0.058], [3.951, 12.904, 0.364], [9.254, 8.994, 2.009], [11.683, 5.879, 1.145], [13.024, 0.484, 13.124], [2.588, 13.665, 6.312], [1.972, 7.053, 13.859], [4.557, 1.486, 3.389], [2.581, 2.334, 12.728], [12.136, 11.247, 11.493]]}}, "structure_relaxed_by_dft": {"cubic_cell_side_angstrom": 14.287, "positions_angstrom": {"As": [[8.633, 4.867, 1.901], [13.464, 12.942, 1.725], [6.44, 4.345, 2.853], [2.994, 4.309, 9.778], [3.177, 4.891, 2.63], [10.308, 9.567, 11.074], [10.377, 0.027, 9.957], [2.203, 0.251, 3.857], [5.0, 5.298, 1.006], [3.161, 9.469, 0.246], [11.27, 10.922, 7.411], [9.307, 12.088, 8.285], [8.394, 10.913, 10.28], [11.301, 9.673, 0.542], [4.545, 2.402, 9.386], [6.365, 6.576, 3.92], [1.637, 6.781, 2.159], [4.85, 7.064, 11.491], [13.189, 8.786, 1.897], [3.983, 6.221, 4.561], [11.251, 11.394, 4.03], [7.994, 4.577, 10.295], [9.109, 1.822, 8.69], [7.516, 8.743, 9.441], [11.185, 11.915, 1.578], [5.431, 7.616, 1.836]], "Ge": [[14.062, 5.2, 2.107], [7.2, 1.218, 11.896], [8.533, 13.159, 1.656], [13.859, 8.665, 9.028], [3.674, 0.71, 11.026], [11.234, 6.364, 3.432], [13.739, 5.932, 11.039], [13.937, 5.138, 8.718], [0.623, 1.545, 11.227], [7.823, 7.678, 7.074], [4.706, 9.312, 12.594], [4.426, 5.414, 7.985], [11.367, 9.009, 8.915], [3.119, 12.489, 2.797], [5.933, 13.988, 1.917], [7.06, 0.809, 5.858], [10.378, 5.397, 9.361], [5.116, 13.337, 5.86], [5.053, 8.683, 9.65], [8.841, 2.582, 0.903], [12.856, 3.223, 13.893], [12.442, 2.771, 3.903], [12.831, 11.875, 9.033], [7.418, 8.233, 0.449], [0.319, 10.782, 1.596], [7.293, 6.839, 11.187], [7.81, 11.409, 6.487], [10.631, 0.732, 12.354], [11.927, 0.244, 6.276]], "Se": [[5.27, 12.038, 3.732], [11.413, 6.23, 11.382], [9.715, 0.952, 2.357], [1.289, 3.466, 8.297], [8.43, 9.431, 5.405], [6.832, 10.126, 13.408], [1.308, 10.804, 13.695], [0.119, 7.048, 7.355], [0.521, 8.055, 11.13], [12.984, 13.089, 4.147], [10.397, 7.219, 7.618], [9.623, 4.609, 4.066], [13.335, 5.193, 4.406], [1.798, 13.791, 10.258], [0.588, 10.761, 8.458], [8.388, 6.584, 13.298], [8.352, 13.127, 4.943], [12.53, 9.32, 4.137], [5.609, 11.491, 7.377], [9.989, 1.861, 6.47], [0.41, 4.424, 12.6], [7.207, 0.384, 8.381], [13.703, 1.891, 5.786], [5.697, 3.385, 11.231], [11.95, 3.966, 8.2], [10.037, 2.973, 13.08], [4.138, 4.252, 5.902], [1.91, 10.522, 3.343], [5.561, 13.69, 11.562], [4.044, 10.566, 10.67]], "Te": [[4.187, 7.971, 7.328], [12.809, 0.252, 8.982], [8.917, 13.236, 13.19], [0.214, 2.65, 1.747], [6.974, 4.585, 7.911], [6.434, 2.065, 0.114], [4.014, 12.918, 0.369], [9.303, 8.98, 2.122], [11.864, 5.67, 0.77], [13.112, 0.448, 13.159], [2.572, 13.744, 6.313], [2.222, 7.05, 13.943], [4.401, 1.541, 3.24], [2.621, 1.853, 13.096], [12.15, 11.371, 11.529]]}}, "run_times": ["melt and quench on a learned NEP in LAMMPS, and an anneal on PET-MAD-S 1.6, 6 runs (100 atoms): 1,023 to 1,179 s each on 4 vCPUs (AMD EPYC).", "r²SCAN+rVV10 relaxation in VASP, 6 runs (100 atoms): 397 to 1,975 s each on 16 vCPUs (AMD EPYC).", "r²SCAN response to a field in VASP, 3 runs (100 atoms): 2,522 to 2,717 s each on 16 vCPUs (AMD EPYC).", "r²SCAN+rVV10 force constants in VASP, 3 runs (100 atoms): 473 to 813 s each on 16 vCPUs (AMD EPYC, Intel Xeon).", "r²SCAN+rVV10 elastic constants in VASP, 6 runs (100 atoms): 595 to 1,198 s each on 16 vCPUs (AMD EPYC, Intel Xeon).", "HSE06 levels in VASP, 4 runs (100 atoms): 156 to 281 s each on 16 vCPUs (AMD EPYC, Intel Xeon).", "r²SCAN optical spectrum in VASP, 4 runs (100 atoms): 493 to 697 s each on 16 vCPUs (AMD EPYC).", "r²SCAN response to a field in VASP, with no result: 103 s on 16 vCPUs (AMD EPYC)."]}